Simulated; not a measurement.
{"formula": "MgMo2O7", "space_group": "P2_1/c", "property": "pair of antisites", "of": {"defect": "Mg and Mo on each other's sites", "charge": 0}, "method": {"name": "r²SCAN supercell, relaxed in a fixed cell", "program": "dft", "known_error": "It wasn't checked against measurement; in seven tests a larger cell changed it by up to 0.34 eV, and may change it by more where the two atoms aren't neighbours or leave their sites."}, "notes": ["Two nearby atoms of unlike elements, from among Mg and Mo, were exchanged in a supercell of 80 atoms that repeats every 9.9 Å, and all atoms were relaxed in the fixed cell.", "Only the neutral defect was calculated, though in a crystal with a gap a charged one may cost less.", "An element's sites are numbered in the order in which the structure lists them.", "The remaining notes are on the crystal's structure and ground state.", "In a wide-gap oxide of Ti, V, Nb, Ta, Mo or W, the gap in r²SCAN is typically 0 to 15% below the measured edge of absorption, by our tests."], "values": {"energy_to_exchange_two_nearby_atoms_eV": 4.91}, "structure": {"cell": {"a": 8.139, "b": 5.708, "c": 15.038, "beta": 114.98}, "sites": [["Mg", "4e", 0.0145, 0.1271, 0.41], ["Mo", "4e", 0.2469, 0.626, 0.3633], ["Mo", "4e", 0.2914, 0.1341, 0.1276], ["O", "4e", 0.1102, 0.6133, 0.2388], ["O", "4e", 0.1392, 0.1341, 0.5651], ["O", "4e", 0.1767, 0.6301, 0.5966], ["O", "4e", 0.1945, 0.1088, 0.9216], ["O", "4e", 0.1975, 0.6194, 0.909], ["O", "4e", 0.3533, 0.1754, 0.2495], ["O", "4e", 0.4929, 0.6273, 0.3907]], "relaxed_in": "r²SCAN", "starting_structure": "a measured one from the Crystallography Open Database"}, "ground_state": {"method": "r²SCAN", "program": "dft", "energy_above_hull_meV_per_atom": 6, "magnetic_order": "none"}, "notes_on_the_results": {"notes": ["The cheapest pair is Mg–Mo2 (3.64 Å), whose exchange takes 4.91 eV.", "The mean distance to the atoms that were nearest to each site goes from 2.07 to 1.98 Å with Mo on Mg's site (6 O, which end at 1.75 to 2.26 Å) and from 1.78 to 1.98 Å with Mg on Mo2's site (4 O). The distances that shorten by 0.4 Å or more, to under 3.6 Å, are 1 Mo–O from 3.40 to 1.81 Å, 1 Mo–O from 3.91 to 3.21 Å, 2 Mo–O from 3.73 to 3.26 Å, 2 O–O from 3.19 to 2.56 Å, 1 O–O from 3.57 to 2.88 Å, 1 O–O from 3.72 to 3.04 Å and 6 more, which may include new bonds. Besides, 2 O move by 0.6 to 1.3 Å.", "The exchanged atoms' moments: Mo −0.3 μB, against +0.0 on its own site. Each is counted in a sphere whose size follows the atom's shortest bond, so part of a change can come from that. The crystal's gap in r²SCAN is 4.05 eV, and the swap leaves 5.0 electrons in it, about 0.4 eV above the valence band, and 1.0 electrons in it, about 1.1 eV above the valence band, and 1.0 electrons in it, about 2.4 eV above the valence band, and 1.0 empty states in it, about 2.9 eV above the valence band, and 3.0 empty states in it, about 3.4 eV above the valence band. Further empty levels lie down to about 0.3 eV under the conduction band, and further filled levels lie up to about 0.2 eV above the valence band.", "A learned potential (PET-OMat) gave DFT its first guesses, and found no other low minimum by pushing the atoms around this pair, leaving aside any in which it goes back. Also relaxed: Mg–Mo1 (3.66 Å), 0.32 eV higher; Mg–Mo1 (3.75 Å), 0.48 eV higher; Mg–Mo2 (3.70 Å), 1.11 eV higher; Mg–Mo2 (3.38 Å), 1.18 eV higher. A further pair was relaxed only with that potential, which puts Mg–Mo1 (3.65 Å) higher, though it can misrank them."]}, "run_times": {"this_property": ["The learned potential PET-OMat, relaxations of a supercell with an antisite pair (80 atoms, 6 defect positions): 2.4 min on 16 vCPUs (Intel Xeon).", "r²SCAN relaxation in a fixed cell, 10 runs (80 atoms, 9 k-points): from 68 s (7 steps) to 4.1 min (spin-polarised, 13 steps) on 16 vCPUs (AMD EPYC), summing to 24 min.", "r²SCAN single point, 9 runs: from 14 s (40 atoms, 32 k-points) to 4.4 min (80 atoms, 16 k-points, spin-polarised) on 16 vCPUs (AMD EPYC), summing to 15 min.", "r²SCAN single point (40 atoms, 18 k-points): 22 s on 4 vCPUs (AMD EPYC).", "Together these used 11 vCPU-hours.", "Its runs, timed or not, include those on the perfect crystal."]}}